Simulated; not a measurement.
{"formula": "Li13In3", "space_group": "Fd-3m", "property": "plasma frequency and Fermi velocity", "method": {"name": "r²SCAN", "program": "The DFT code and BoltzTraP2 26.3.1", "known_error": "In our tests on 28 metals, its plasma frequencies missed the measured ones by 13% in the median and were mostly too high, most of all in the magnets Fe and FeSn, at 1.7 and 2.6 times the measured."}, "notes": ["BoltzTraP2 interpolated the bands from 104 irreducible k-points. The sums over the Fermi surface are at 300 K, without spin–orbit coupling. The plasma frequency is Drude's, unscreened. All electrons are taken to have one mean free path λ, which isn't calculated. Correlations that make electrons heavier are left out."], "structure": {"origin_choice": 2, "cell": {"a": 13.284}, "sites": [["Li", "8a", 0.125, 0.125, 0.125], ["Li", "16d", 0.5, 0.5, 0.5], ["Li", "32e", 0.2442, 0.2442, 0.2442], ["Li", "48f", 0.3778, 0.125, 0.125], ["In", "8b", 0.375, 0.375, 0.375], ["In", "16c", 0, 0, 0]], "relaxed_in": "r²SCAN", "starting_structure": "a calculated one from the Materials Project"}, "values": {"plasma_frequency_eV": 2.35, "rms_fermi_velocity_1e5_m_per_s": 5.31, "resistivity_times_mean_free_path_1e-16_ohm_m2": 51.3}, "ground_state": {"method": "r²SCAN", "program": "dft", "energy_above_hull_meV_per_atom": 0, "magnetic_order": "none"}, "notes_on_the_results": {"notes": ["On their own k-mesh, these sums have 0.14 states per eV and atom at the Fermi level."]}, "run_times": {"this_property": ["r²SCAN single point with band energies, 7 runs (32 atoms, 5×5×5 k-mesh): from 9 s (bands at 10 k-points) to 45 s (bands at 320 k-points) on 16 vCPUs (AMD EPYC), summing to 3.1 min.", "BoltzTraP2, band interpolation and Boltzmann transport, 4 runs (32 atoms): from 4 s (8 bands, 10 irreducible k-points) to 5 s (10 bands, 45 irreducible k-points) on 4 vCPUs (Intel Xeon), summing to 17 s.", "Together these used 51 vCPU-minutes."]}}